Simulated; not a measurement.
{"formula": "BaLaCuS3", "space_group": "Pnma", "property": "infrared spectrum", "method": {"name": "r²SCAN, from the harmonic vibrations at Γ and the Born charges", "program": "dft", "known_error": "In our tests of r²SCAN on 200 measured infrared and Raman lines of 41 crystals, half of the frequencies were within 1.6% and nine in ten within 7%, soft ones worst, but no intensity was compared with a measurement."}, "notes": ["By symmetry, the optical modes are 12Ag + 6B1g + 12B2g + 6B3g, seen in Raman spectra alone; 11B1u + 5B2u + 11B3u, seen in infrared spectra alone; and 6Au, seen in neither.", "Only a few kinds of bond are examined in naming a mode's motion, so it may also stretch others.", "The lines are at their harmonic, transverse frequencies. Stability away from Γ wasn't calculated. Intensities are areas, averaged over directions and for a mole of the formula as it's written. A relative one has the largest as 100, and is null where symmetry forbids the line. Brackets give the direction of the field that is absorbed. Only the main shares of the kinetic energy are given.", "The remaining notes are on the crystal's structure and ground state.", "r²SCAN puts Cu's and Ag's filled d levels too high, so such a compound's gap is typically 0.6 to 1.1 eV too narrow, and can close."], "structure": {"cell": {"a": 11.365, "b": 4.244, "c": 11.833}, "sites": [["Ba", "4c", 0.183, 0.25, 0.0086], ["La", "4c", 0.011, 0.25, 0.6814], ["Cu", "4c", 0.2533, 0.25, 0.2918], ["S", "4c", 0.1124, 0.25, 0.4402], ["S", "4c", 0.2747, 0.25, 0.7055], ["S", "4c", 0.4483, 0.25, 0.3497]], "relaxed_in": "r²SCAN", "starting_structure": "a calculated one from the Materials Project"}, "values": {"infrared_active_lines": 27, "strongest_line_cm-1": 183, "its_intensity_km_per_mol": 658, "total_intensity_km_per_mol": 2299, "highest_polar_longitudinal_frequency_cm-1": 294, "lines": [{"frequency_cm-1": 60, "symmetry": "B3g", "relative_intensity": null, "raman_active": true, "kinetic_energy": "Ba 49%, Cu 39%"}, {"frequency_cm-1": 61, "symmetry": "Ag", "relative_intensity": null, "raman_active": true, "kinetic_energy": "La 47%, Ba 26%"}, {"frequency_cm-1": 63, "symmetry": "B1g", "relative_intensity": null, "raman_active": true, "kinetic_energy": "La 59%, S 16%"}, {"frequency_cm-1": 63, "symmetry": "Au", "relative_intensity": null, "raman_active": false, "kinetic_energy": "La 76%"}, {"frequency_cm-1": 68, "symmetry": "B1u (∥ c)", "relative_intensity": 0, "raman_active": false, "kinetic_energy": "Ba 67%"}, {"frequency_cm-1": 69, "symmetry": "B3u (∥ a)", "relative_intensity": 0, "raman_active": false, "kinetic_energy": "La 46%, Ba 35%"}, {"frequency_cm-1": 70, "symmetry": "Ag", "relative_intensity": null, "raman_active": true, "kinetic_energy": "Ba 43%, Cu 33%"}, {"frequency_cm-1": 70, "symmetry": "B2g", "relative_intensity": null, "raman_active": true, "kinetic_energy": "Ba 60%, La 29%"}, {"frequency_cm-1": 73, "symmetry": "Ag", "relative_intensity": null, "raman_active": true, "kinetic_energy": "La 47%, Ba 38%"}, {"frequency_cm-1": 74, "symmetry": "B3g", "relative_intensity": null, "raman_active": true, "kinetic_energy": "La 88%"}, {"frequency_cm-1": 75, "symmetry": "Au", "relative_intensity": null, "raman_active": false, "kinetic_energy": "Ba 65%, Cu 23%"}, {"frequency_cm-1": 76, "symmetry": "B2u (∥ b)", "relative_intensity": 0, "raman_active": false, "kinetic_energy": "La 46%, Cu 38%"}, {"frequency_cm-1": 80, "symmetry": "B1g", "relative_intensity": null, "raman_active": true, "kinetic_energy": "Cu 69%, La 22%"}, {"frequency_cm-1": 83, "symmetry": "B1g", "relative_intensity": null, "raman_active": true, "kinetic_energy": "Ba 82%"}, {"frequency_cm-1": 83, "symmetry": "Au", "relative_intensity": null, "raman_active": false, "kinetic_energy": "Cu 59%, Ba 29%"}, {"frequency_cm-1": 90, "symmetry": "B3u (∥ a)", "relative_intensity": 4, "raman_active": false, "kinetic_energy": "Cu 56%, Ba 27%"}, {"frequency_cm-1": 91, "symmetry": "B2g", "relative_intensity": null, "raman_active": true, "kinetic_energy": "Cu 45%, La 33%"}, {"frequency_cm-1": 93, "symmetry": "B1u (∥ c)", "relative_intensity": 3, "raman_active": false, "kinetic_energy": "Cu 70%, Ba 15%"}, {"frequency_cm-1": 93, "symmetry": "Ag", "relative_intensity": null, "raman_active": true, "kinetic_energy": "Cu 57%, La 24%"}, {"frequency_cm-1": 95, "symmetry": "B2g", "relative_intensity": null, "raman_active": true, "kinetic_energy": "La 39%, Ba 32%, Cu 19%"}, {"frequency_cm-1": 95, "symmetry": "B3g", "relative_intensity": null, "raman_active": true, "kinetic_energy": "Cu 49%, Ba 47%"}, {"frequency_cm-1": 96, "symmetry": "B2u (∥ b)", "relative_intensity": 1, "raman_active": false, "kinetic_energy": "Ba 54%, Cu 36%"}, {"frequency_cm-1": 102, "symmetry": "B3u (∥ a)", "relative_intensity": 10, "raman_active": false, "kinetic_energy": "La 48%, Cu 38%"}, {"frequency_cm-1": 103, "symmetry": "B2g", "relative_intensity": null, "raman_active": true, "kinetic_energy": "Ba 52%, Cu 30%"}, {"frequency_cm-1": 103, "symmetry": "B1u (∥ c)", "relative_intensity": 0, "raman_active": false, "kinetic_energy": "La 46%, Cu 29%, Ba 20%"}, {"frequency_cm-1": 108, "symmetry": "B3u (∥ a)", "relative_intensity": 1, "raman_active": false, "kinetic_energy": "Ba 40%, Cu 36%"}, {"frequency_cm-1": 112, "symmetry": "B2g", "relative_intensity": null, "raman_active": true, "kinetic_energy": "Cu 74%"}, {"frequency_cm-1": 117, "symmetry": "Ag", "relative_intensity": null, "raman_active": true, "kinetic_energy": "Cu 50%, Ba 36%"}, {"frequency_cm-1": 120, "symmetry": "B1u (∥ c)", "relative_intensity": 0, "raman_active": false, "kinetic_energy": "La 73%"}, {"frequency_cm-1": 122, "symmetry": "B3u (∥ a)", "relative_intensity": 0, "raman_active": false, "kinetic_energy": "Ba 53%, La 29%"}, {"frequency_cm-1": 127, "symmetry": "B1u (∥ c)", "relative_intensity": 15, "raman_active": false, "kinetic_energy": "Ba 48%, Cu 40%"}, {"frequency_cm-1": 131, "symmetry": "Ag", "relative_intensity": null, "raman_active": true, "kinetic_energy": "Ba 45%, La 34%, S 17%"}, {"frequency_cm-1": 139, "symmetry": "B2g", "relative_intensity": null, "raman_active": true, "kinetic_energy": "La 60%, Ba 28%"}, {"frequency_cm-1": 176, "symmetry": "Ag", "relative_intensity": null, "raman_active": true, "kinetic_energy": "S 78%, La 17%"}, {"frequency_cm-1": 177, "symmetry": "B1u (∥ c)", "relative_intensity": 72, "raman_active": false, "kinetic_energy": "S 76%"}, {"frequency_cm-1": 181, "symmetry": "B3u (∥ a)", "relative_intensity": 49, "raman_active": false, "kinetic_energy": "S 79%"}, {"frequency_cm-1": 183, "symmetry": "B2u (∥ b)", "relative_intensity": 100, "raman_active": false, "kinetic_energy": "S 81%"}, {"frequency_cm-1": 184, "symmetry": "B1g", "relative_intensity": null, "raman_active": true, "kinetic_energy": "S 86%"}, {"frequency_cm-1": 187, "symmetry": "B3u (∥ a)", "relative_intensity": 42, "raman_active": false, "kinetic_energy": "S 81%"}, {"frequency_cm-1": 189, "symmetry": "Au", "relative_intensity": null, "raman_active": false, "kinetic_energy": "S 95%"}, {"frequency_cm-1": 190, "symmetry": "B3g", "relative_intensity": null, "raman_active": true, "kinetic_energy": "S 92%"}, {"frequency_cm-1": 190, "symmetry": "Au", "relative_intensity": null, "raman_active": false, "kinetic_energy": "S 87%"}, {"frequency_cm-1": 190, "symmetry": "Ag", "relative_intensity": null, "raman_active": true, "kinetic_energy": "S 77%, Cu 20%"}, {"frequency_cm-1": 192, "symmetry": "B1u (∥ c)", "relative_intensity": 15, "raman_active": false, "kinetic_energy": "S 91%"}, {"frequency_cm-1": 195, "symmetry": "B2u (∥ b)", "relative_intensity": 12, "raman_active": false, "kinetic_energy": "S 97%"}, {"frequency_cm-1": 200, "symmetry": "B3u (∥ a)", "relative_intensity": 6, "raman_active": false, "kinetic_energy": "S 84%"}, {"frequency_cm-1": 203, "symmetry": "B2g", "relative_intensity": null, "raman_active": true, "kinetic_energy": "S 89%"}, {"frequency_cm-1": 203, "symmetry": "B3g", "relative_intensity": null, "raman_active": true, "kinetic_energy": "S 93%"}, {"frequency_cm-1": 204, "symmetry": "Ag", "relative_intensity": null, "raman_active": true, "kinetic_energy": "S 85%"}, {"frequency_cm-1": 206, "symmetry": "B1g", "relative_intensity": null, "raman_active": true, "kinetic_energy": "S 98%"}, {"frequency_cm-1": 211, "symmetry": "B2g", "relative_intensity": null, "raman_active": true, "kinetic_energy": "S 98%"}, {"frequency_cm-1": 224, "symmetry": "B1u (∥ c)", "relative_intensity": 0, "raman_active": false, "kinetic_energy": "S 88%", "motion": "stretches Cu–S"}, {"frequency_cm-1": 232, "symmetry": "B1u (∥ c)", "relative_intensity": 6, "raman_active": false, "kinetic_energy": "S 89%"}, {"frequency_cm-1": 237, "symmetry": "B2g", "relative_intensity": null, "raman_active": true, "kinetic_energy": "S 90%"}, {"frequency_cm-1": 243, "symmetry": "B3u (∥ a)", "relative_intensity": 4, "raman_active": false, "kinetic_energy": "S 95%"}, {"frequency_cm-1": 250, "symmetry": "Au", "relative_intensity": null, "raman_active": false, "kinetic_energy": "S 90%", "motion": "stretches Cu–S"}, {"frequency_cm-1": 251, "symmetry": "B3g", "relative_intensity": null, "raman_active": true, "kinetic_energy": "S 91%", "motion": "stretches Cu–S"}, {"frequency_cm-1": 251, "symmetry": "B2u (∥ b)", "relative_intensity": 5, "raman_active": false, "kinetic_energy": "S 91%", "motion": "stretches Cu–S"}, {"frequency_cm-1": 252, "symmetry": "B1g", "relative_intensity": null, "raman_active": true, "kinetic_energy": "S 90%", "motion": "stretches Cu–S"}, {"frequency_cm-1": 254, "symmetry": "Ag", "relative_intensity": null, "raman_active": true, "kinetic_energy": "S 98%"}, {"frequency_cm-1": 258, "symmetry": "B2g", "relative_intensity": null, "raman_active": true, "kinetic_energy": "S 90%"}, {"frequency_cm-1": 268, "symmetry": "Ag", "relative_intensity": null, "raman_active": true, "kinetic_energy": "S 95%", "motion": "stretches Cu–S"}, {"frequency_cm-1": 271, "symmetry": "B2g", "relative_intensity": null, "raman_active": true, "kinetic_energy": "S 90%"}, {"frequency_cm-1": 272, "symmetry": "B3u (∥ a)", "relative_intensity": 0, "raman_active": false, "kinetic_energy": "S 92%"}, {"frequency_cm-1": 280, "symmetry": "B1u (∥ c)", "relative_intensity": 0, "raman_active": false, "kinetic_energy": "S 99%"}, {"frequency_cm-1": 283, "symmetry": "B2g", "relative_intensity": null, "raman_active": true, "kinetic_energy": "S 96%", "motion": "stretches Cu–S"}, {"frequency_cm-1": 283, "symmetry": "Ag", "relative_intensity": null, "raman_active": true, "kinetic_energy": "S 95%", "motion": "stretches Cu–S"}, {"frequency_cm-1": 288, "symmetry": "B3u (∥ a)", "relative_intensity": 3, "raman_active": false, "kinetic_energy": "S 95%", "motion": "stretches Cu–S"}, {"frequency_cm-1": 291, "symmetry": "B1u (∥ c)", "relative_intensity": 0, "raman_active": false, "kinetic_energy": "S 91%", "motion": "stretches Cu–S"}]}, "ground_state": {"method": "r²SCAN", "program": "dft", "energy_above_hull_meV_per_atom": 0, "magnetic_order": "none"}, "notes_on_the_results": {"notes": ["The Born charges, as means over directions and each element's atoms, are 2.80 for Ba, 4.20 for La, 0.49 for Cu and −2.50 for S. A line's dipole needn't follow from the mean Born charges, since their principal values run from 0.16 to 0.80 for Cu and from −3.01 to −1.90 for S."]}, "run_times": {"this_property": ["r²SCAN DFPT Γ-point phonons, permittivity and Born charges with their ground state (24 atoms, 40 k-points, further k-points of its own for the field's response): 3.1 min on 16 vCPUs (AMD EPYC)."]}}